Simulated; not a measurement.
{"formula": "MgHgZnF6", "space_group": "P-31c", "property": "relaxed structure and formation energy", "method": {"name": "r²SCAN", "program": "dft", "known_error": "On oxides and halides in our tests, it missed measured formation enthalpies by 0.07 eV per atom and volumes by 1% on average. Its competing phases and elements may have used any of our builds. Put on one zero, their energies agreed within 0.13 meV per atom in nine of ten, but about one magnetic run in fifty ended in another state."}, "notes": ["A learned potential took the relaxation's first steps, and DFT finished it. No distortion of lower symmetry was looked for, except any that an order of spins or orbitals brings, so the crystal may be unstable against one.", "The values with spin–orbit coupling rest on a further run, with no atom moved. All the others leave it out.", "The hull is built from a list of measured and predicted phases of these elements, in the same method. Most of those were relaxed by a learned potential and then loosely by DFT, which in a few left the potential's cell as it was.", "Our list of phases has no other structure of this formula, so none was compared.", "The gap of a halide in r²SCAN is typically 25 to 35% too narrow, by our tests."], "values": {"formation_energy_eV_per_atom": -2.651, "energy_above_hull_meV_per_atom": 29, "cohesive_energy_eV_per_atom": 3.64, "band_gap_eV": 2.92, "gap_is_direct": true, "least_direct_gap_eV": 2.92, "density_g_per_cm3": 5.77, "volume_Å3_per_atom": 12.93, "magnetic_order": "none", "formation_energy_with_spin_orbit_eV_per_atom": -2.643, "band_gap_with_spin_orbit_eV": 2.85, "least_direct_gap_with_spin_orbit_eV": 2.85, "dimensions_of_bonding": 3, "is_polar": false, "nearest_neighbours_Å": {"Mg–F": 1.98, "Zn–F": 2.03, "Hg–F": 2.32}, "neighbours": {"Mg": "6 F at 1.98 Å [MgF₆ octahedron, angles 82 to 93°]", "Hg": "6 F at 2.32 Å [HgF₆ octahedron]", "Zn": "6 F at 2.03 Å [ZnF₆ octahedron, angles 80 to 95°]", "F": "1 Mg at 1.98 Å, 1 Zn at 2.03 Å and 1 Hg at 2.32 Å"}, "shortest_distances_of_other_pairs_Å": {"Mg–Zn": 3.04, "Mg–Hg": 3.89, "Hg–Zn": 3.89}, "lowest_mixture_of_other_formulas": [{"formula": "HgF2", "space_group": "Fm-3m", "share_of_atoms": 0.333, "formation_energy_eV_per_atom": -1.614, "structure_is_from": "the Materials Project"}, {"formula": "MgF2", "space_group": "P4_2/mnm", "share_of_atoms": 0.333, "formation_energy_eV_per_atom": -3.835, "structure_is_from": "the Materials Project"}, {"formula": "ZnF2", "space_group": "P4_2/mnm", "share_of_atoms": 0.333, "formation_energy_eV_per_atom": -2.591, "structure_is_from": "the Materials Project"}], "energy_above_that_mixture_meV_per_atom": 29}, "structure": {"cell": {"a": 5.272, "c": 9.667}, "sites": [["Mg", "2c", "1/3", "2/3", 0.25], ["Hg", "2b", 0, 0, 0], ["Zn", "2d", "2/3", "1/3", 0.25], ["F", "12i", 0.0061, 0.3625, 0.139]], "relaxed_in": "r²SCAN", "before_relaxation": {"source": "a calculated one from the Alexandria database", "space_group": "P-31c", "cell": {"a": 5.369, "c": 9.818}, "sites": [["Mg", "2c", "1/3", "2/3", 0.25], ["Hg", "2b", 0, 0, 0], ["Zn", "2d", "2/3", "1/3", 0.25], ["F", "12i", 0.007, 0.3625, 0.1394]]}}, "notes_on_the_results": {"notes": ["Through its 6 F, Mg shares edges with 3 Zn, and corners with 6 Hg. Through its 6 F, Hg shares corners with 6 Mg and 6 Zn. Through its 6 F, Zn shares edges with 3 Mg, and corners with 6 Hg.", "The formation energy is relative to hcp Mg, solid Hg, hcp Zn and F₂ molecules.", "No moments survive from a start with parallel spins.", "The band gap is direct, at Γ."]}, "run_times": {"relaxation_and_ground_state": ["The learned potential PET-MAD, first guess at the structure, which DFT may not use (18 atoms): 13 s on 4 vCPUs (AMD EPYC).", "r²SCAN single point, 3 runs (18 atoms): from 9 s (196 k-points) to 15 s (48 k-points, spin-polarised) on 4 vCPUs, summing to 33 s.", "r²SCAN relaxation (18 atoms, 48 k-points, 5 steps): 9 s on 4 vCPUs (AMD EPYC).", "r²SCAN single point with band energies (18 atoms, 48 k-points, bands at 51 k-points): 6 s on 16 vCPUs (Intel Xeon).", "r²SCAN single point with band energies (18 atoms, 48 k-points, bands at 3 k-points): 7 s on 4 vCPUs (AMD EPYC).", "r²SCAN+SOC single point with band energies (18 atoms, 32 k-points, bands at 9 k-points): 11 s on 16 vCPUs (Intel Xeon).", "Together these used 8.7 vCPU-minutes."]}}